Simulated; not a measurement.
{"formula": "Sr4PdAg2", "space_group": "C2/m", "property": "orbital make-up of the electronic states", "method": {"name": "r²SCAN, with Löwdin's projections of the states", "program": "our DFT code", "known_error": "In our tests on 61 crystals, our DFT code and VASP agreed within 0.05 eV on a centre and 1 point on a share nine times in ten, but another choice of orbitals often changes a share by 10 to 60% of itself, and typically moves a centre by 0.1 eV, or by 0.3 for an early metal's d and 0.7 for a metal's p."}, "notes": ["Our DFT code projects the states on free atoms' orbitals, made orthogonal by Löwdin's method, and our own script averages over energy, so counts and shares are approximate.", "A shell's centre is the mean energy of the middle 80% of its filled states, over all its element's atoms, and its marks are the means around their 10% and 90% points. Its count includes its share of the bonds, so a formally empty shell has one too.", "Energies are from the Fermi level, and states are counted down to −12 eV. A shell may have gaps between its marks, so its centre is a mean and needn't be a level. Weight in a distant band can pull a mark far out, and the centre too.", "Densities of states are of both spins, and are converged to about 5%, except beside narrow peaks and in dips. Those at the Fermi level are averaged over about 0.1 eV, so beside a steep edge they take in its tail.", "The rest of the states lies in shells that aren't named, such as most elements' outer s, or in no orbital, as between the atoms. Most metals' empty p shells aren't projected on, so their neighbours' counts and shares take in part of that weight.", "The empty d shell of Sr is projected on for the shares, and not for the counts.", "The d shell of Sr is wide enough to take in part of the neighbours' states, so its weight at the Fermi level can be too high."], "values": {"filled_shells": {"Pd 4d": {"electrons_per_atom": 9.8, "centre_eV": -2.81, "lower_mark_eV": -3.0, "upper_mark_eV": -2.6}, "Ag 4d": {"electrons_per_atom": 9.9, "centre_eV": -4.97, "lower_mark_eV": -5.5, "upper_mark_eV": -4.4}}, "states_at_the_fermi_level_per_eV_per_atom": 0.42, "mean_states_per_eV_per_atom_in_ranges_from_the_fermi_level": {"−1.5 to 0 eV": 0.41, "−0.3 to 0 eV": 0.47, "0 to 0.3 eV": 0.49, "0 to 1.5 eV": 0.86}, "shares_at_the_fermi_level_percent": {"Sr 4d": 59, "Ag 4d": 1, "Pd 4d": 1, "the rest": 38}, "states_at_the_fermi_level_per_eV_per_atom_of_its_element": {"Sr 4d": 0.44, "Pd 4d": 0.037, "Ag 4d": 0.02}}, "structure": {"cell": {"a": 16.205, "b": 4.64, "c": 6.674, "beta": 103.23}, "sites": [["Sr", "4i", 0.1536, 0, 0.8145], ["Sr", "4i", 0.4169, 0, 0.7297], ["Pd", "2a", 0, 0, 0], ["Ag", "4i", 0.2361, 0, 0.3704]], "relaxed_in": "r²SCAN", "starting_structure": "a calculated one from the Alexandria database"}, "ground_state": {"method": "r²SCAN", "program": "our DFT code", "energy_above_hull_meV_per_atom": 36, "magnetic_order": "none"}, "notes_on_the_results": {"notes": ["Within 1.5 eV of the Fermi level the density of states, per eV and atom and averaged over about 0.1 eV, is highest (1.19) at +1.25 eV. Within 1.5 eV of the Fermi level it is lowest (0.21) at −1.20 eV."]}, "run_times": {"this_property": ["Our DFT code, r²SCAN single point with density of states, 2 runs (7 atoms, 384 k-points, 2,250-point k-mesh for the density of states): 44 to 53 s each on 16 vCPUs (AMD EPYC).", "Of these, the runs added for the analysis of the shells (methods run: r²SCAN) used 12 vCPU-minutes.", "Of these, the runs added for the analysis of the Fermi level (methods run: r²SCAN) used 14 vCPU-minutes.", "A calculation may also rest on runs that weren't added for it."]}}